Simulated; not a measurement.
{"formula": "AgI", "space_group": "P6_3mc", "property": "the elastic constants, and the bulk, shear and Young's moduli", "method": {"name": "small strains, starting from the crystal as relaxed in PBEsol", "program": "our DFT code", "run_in": "PBEsol", "as_run": ["Our DFT code strained the relaxed crystal, in PBEsol."], "in_general": "The cell is strained slightly along each independent direction, its atoms are relaxed, and the elastic constants are read from the stresses, in the ground state's own method and magnetic order. The moduli are Hill's means for a dense polycrystal at 0 K. They say how a perfect crystal gives at first, and nothing of when it yields or breaks. Our DFT code, VASP or ABINIT gives the forces and stresses, and our own scripts fit the constants to them. Outside our DFT code they also relax the atoms, and they correct VASP's stress for its cutoff."}, "notes": ["Our DFT code strained the relaxed crystal, in PBEsol."], "structure": {"cell": {"a": 4.562, "c": 7.45}, "sites": [["Ag", "2b", "1/3", "2/3", 0], ["I", "2b", "1/3", "2/3", 0.3751]], "relaxed_in": "PBEsol", "starting_structure": "a measured one from the Crystallography Open Database"}, "values": {"bulk_modulus_in_GPa": 34, "shear_modulus_in_GPa": 6, "Young's_modulus_in_GPa": 18}, "notes_on_the_results": {"notes": ["Elastic constants in GPa (atoms relaxed under strains of about 1%, x along a and y in the plane of a and b): C₁₁ = 43.0, C₁₂ = 30.6, C₁₃ = 27.6, C₃₃ = 48.1, C₄₄ = 5.5.", "A polycrystal, by Hill's mean: bulk modulus 34.0 GPa, shear modulus 6.5 GPa, Young's modulus 18.3 GPa, Poisson's ratio 0.41."]}, "run_times": {"this_calculation": ["Our DFT code, PBEsol relaxation in a fixed cell for the elastic constants, 5 runs (4 atoms, 196 k-points): from 4 s (2 steps) to 41 s (3 steps) on 4 vCPUs, summing to 72 s."]}}